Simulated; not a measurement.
{"formula": "SiN2", "space_group": "Pa-3", "property": "refractive index and optical absorption", "method": {"name": "r²SCAN by independent particles, moved to HSE06's gap, without excitons, local fields, phonons or spin–orbit coupling", "program": "dft", "known_error": "In our tests on 54 crystals with direct gaps over 1.2 eV, it missed the refractive index measured below the gap by 3% on average, while Abbe numbers were about a quarter too high, and absorption near the edge was often only half the measured."}, "notes": ["The onsets share the error of HSE06's gap. In our tests on 19 crystals other than halides to which it gave over 6 eV, HSE06 missed the measured gap, mostly an edge of absorption, by 0.65 eV on average, and was usually too narrow.", "Coordinates of k are in the reciprocal axes of the conventional cell.", "The remaining notes are on the crystal's structure and ground state.", "The gap in r²SCAN is typically 20 to 30% too narrow, by our tests."], "values": {"refractive_index_at_long_wavelengths": 2.21, "electronic_permittivity": 4.86, "refractive_index_at_589_nm": 2.23, "abbe_number": 65, "onset_of_direct_absorption_at_1_per_μm_eV": 7.55, "onset_above_band_gap_eV": 0.81, "onset_of_direct_absorption_at_10_per_μm_eV": 7.67, "direct_absorption_at_589_nm_per_μm": 0, "efficiency_of_an_ideal_solar_cell_0.5_μm_thick_by_direct_absorption_percent": 0.0}, "structure": {"cell": {"a": 4.44}, "sites": [["Si", "4a", 0, 0, 0], ["N", "8c", 0.4043, 0.4043, 0.4043]], "relaxed_in": "r²SCAN", "starting_structure": "a calculated one from the Open Quantum Materials Database"}, "ground_state": {"method": "r²SCAN", "program": "dft", "energy_above_hull_meV_per_atom": 375, "magnetic_order": "none"}, "notes_on_the_results": {"notes": ["Every transition is moved up by 0.97 eV, which makes the least direct gap 7.33 eV, as in HSE06. The band gap in HSE06 is 6.73 eV, and without phonons nothing is absorbed between the two.", "The transition across r²SCAN's least direct gap, at a point near k = (0.43, 0, 0), is forbidden or nearly so: its Kane energy 2|p|²/m is under 0.01 eV. The first transition at that point whose mean Kane energy is 1 eV or more lies 0.37 eV higher.", "Up to 14 eV, the mean ε₂, smoothed, has peaks of 8.1 at 9.7 eV and 12 at 11.3 eV."]}, "run_times": {"this_property": ["HSE06 single point with band energies (12 atoms, 54 k-points, bands at 4 k-points): 30 s on 16 vCPUs (Intel Xeon).", "r²SCAN single point with independent-particle optics, 2 runs (12 atoms, 250 k-points): 4 s (1 k-point for the optics, 20 empty bands) and 69 s (27 empty bands) on 4 vCPUs (Intel Xeon).", "Together these used 13 vCPU-minutes."]}}